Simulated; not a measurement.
{"material": "amorphous AlPO₄ on GaN", "family": "amorphous insulators on GaN and silicon carbide", "design": {"channel": "GaN", "host": "Al", "guest": "P", "share": 0.5, "nitrogen": 0}, "what": "one cell of amorphous AlPO₄", "formula": "Al19O76P19", "method": "Quenched from the melt with the learned potential PET-MAD, which also gave the vibrations, and relaxed with its cell in r²SCAN (our DFT code). The gap with vibrations is from one snapshot, so its difference from the gap at rest is noisy. A gap is at Γ. It passes over one filled level for every 20 anions, and up to as many empty ones that are spread over fewer than ten atoms. The optical permittivity is from r²SCAN in VASP.", "check_against_measurements": {"summary": "Barriers for holes were compared with 18 photoemission values from three groups, mostly of simple oxides on GaN. A change of insulator within one group's values was 0.63 eV off, against 1.03 eV for predicting no change, but among the metal oxides alone it was hardly better than predicting no change. Barriers for electrons failed the same check (1.6 eV off, no better than no change), and oxynitrides, the interface's own dipole and the other properties are unchecked.", "properties": {"barrier for holes": {"bar": "missed, with an error in a change of 0.63 eV, where 0.5 was allowed and predicting no change gives 1.03", "least_change_taken_as_resolved": "0.65 eV"}}, "failed": {"barrier for electrons": "an error in a change of 1.63 eV, against a bar of 0.50 and 1.60 for predicting no change"}}, "known_limit": "Against 12 measured cases on GaN and SiC, ten of this method's conduction edges were within about 0.8 eV, as often high as low. MgO's was about 3 eV too low, and that of an oxide of Al and Ti 1.5 eV too high. So a change in the barrier for electrons between insulators was no better than predicting none.", "caveats": ["By our own rule, a cell is partly crystallised if its cations' strongest Bragg peak is over half a perfect crystal's. Glassy ones have 0.15 to 0.4 of it, and some lie between.", "The hybrid's gaps of these glasses can miss those of real films by about 2 eV either way. Silica's is 9.9 eV against a measured 8.9 (Afanas'ev and Stesmans, 2000), and MgO's barriers on GaN are 2.3 eV for holes and 0.1 for electrons, against a measured 1.2 and 2.8 (Supardan and colleagues, 2019)."], "quench_ps": 13.8, "partly_crystallised": false, "density_g_cm3": 2.142, "optical_permittivity_zz": 2.053, "gap_ev": {"r2scan": 5.511, "hse06": 6.561, "dielectric_dependent_pbe0": 9.756, "dielectric_dependent_pbe0_with_vibrations": 9.357}, "cations": {"Al": {"anions_around": 4.211, "median_bond_angstrom": 1.767}, "P": {"anions_around": 4.0, "median_bond_angstrom": 1.53}}, "largest_force_left_ev_angstrom": 0.062, "structure_from_learned_potential": {"lattice_angstrom": [[12.17, 0.0, 0.0], [0.0, 12.17, 0.0], [0.0, 0.0, 12.17]], "sites_fractional": [["Al", 0.8618, 0.4874, 0.1596], ["O", 0.8338, 0.1525, 0.6843], ["O", 0.9139, 0.6643, 0.3595], ["O", 0.9307, 0.8162, 0.154], ["O", 0.484, 0.5321, 0.7584], ["O", 0.7374, 0.9698, 0.0966], ["Al", 0.2233, 0.9747, 0.2219], ["Al", 0.1586, 0.8243, 0.4487], ["O", 0.1039, 0.5418, 0.6648], ["P", 0.1605, 0.2102, 0.2757], ["O", 0.9244, 0.507, 0.0259], ["O", 0.8253, 0.465, 0.3112], ["P", 0.4292, 0.9352, 0.0682], ["O", 0.5404, 0.685, 0.6292], ["O", 0.3223, 0.9276, 0.1304], ["O", 0.8096, 0.3462, 0.1492], ["O", 0.6073, 0.6452, 0.9896], ["P", 0.9843, 0.9016, 0.2261], ["O", 0.0026, 0.0672, 0.4418], ["O", 0.2178, 0.8365, 0.8987], ["P", 0.2833, 0.6358, 0.1127], ["Al", 0.6461, 0.9001, 0.1781], ["O", 0.6252, 0.0955, 0.6686], ["O", 0.4611, 0.3258, 0.6819], ["Al", 0.8049, 0.2703, 0.0282], ["P", 0.9857, 0.4155, 0.9636], ["O", 0.4588, 0.7223, 0.8157], ["O", 0.0902, 0.9445, 0.1762], ["O", 0.4669, 0.8322, 0.3486], ["O", 0.5856, 0.1474, 0.4421], ["O", 0.3239, 0.2503, 0.5547], ["O", 0.1355, 0.9396, 0.5347], ["O", 0.5293, 0.9673, 0.8231], ["O", 0.119, 0.3602, 0.5779], ["P", 0.452, 0.061, 0.8603], ["P", 0.5602, 0.6316, 0.5073], ["O", 0.1887, 0.5321, 0.4786], ["O", 0.1773, 0.6324, 0.874], ["O", 0.2749, 0.4333, 0.803], ["Al", 0.9455, 0.5241, 0.3607], ["Al", 0.6626, 0.0039, 0.7815], ["O", 0.8557, 0.8289, 0.4756], ["P", 0.1011, 0.4829, 0.5543], ["O", 0.3653, 0.1006, 0.7892], ["O", 0.3633, 0.456, 0.557], ["O", 0.1168, 0.1307, 0.6023], ["P", 0.0584, 0.0359, 0.5474], ["Al", 0.1831, 0.2419, 0.5382], ["O", 0.1921, 0.3207, 0.2266], ["O", 0.7816, 0.9513, 0.7125], ["Al", 0.314, 0.5973, 0.5209], ["Al", 0.7807, 0.3291, 0.2935], ["P", 0.5771, 0.8478, 0.4047], ["P", 0.451, 0.6451, 0.7179], ["O", 0.3412, 0.6491, 0.6583], ["Al", 0.4765, 0.6988, 0.9581], ["O", 0.7514, 0.5825, 0.1288], ["O", 0.4933, 0.3268, 0.475], ["P", 0.8385, 0.0345, 0.6365], ["P", 0.5894, 0.2746, 0.8949], ["Al", 0.6354, 0.0459, 0.5292], ["O", 0.2318, 0.5259, 0.1398], ["P", 0.1558, 0.74, 0.9346], ["O", 0.1712, 0.2176, 0.3997], ["O", 0.2368, 0.1169, 0.2362], ["O", 0.0754, 0.372, 0.0421], ["O", 0.3765, 0.622, 0.0297], ["O", 0.0303, 0.753, 0.9485], ["O", 0.6446, 0.3224, 0.3464], ["O", 0.4468, 0.6253, 0.4526], ["O", 0.0092, 0.4919, 0.2311], ["O", 0.5404, 0.1548, 0.8942], ["O", 0.6204, 0.7335, 0.4457], ["O", 0.8434, 0.1327, 0.0419], ["O", 0.6567, 0.8991, 0.3233], ["O", 0.683, 0.29, 0.5513], ["P", 0.9446, 0.7634, 0.4289], ["O", 0.962, 0.9986, 0.6297], ["O", 0.6306, 0.5355, 0.5106], ["P", 0.4064, 0.3419, 0.5709], ["O", 0.3258, 0.6904, 0.2183], ["O", 0.9917, 0.4906, 0.4915], ["O", 0.7255, 0.0418, 0.9039], ["O", 0.792, 0.7345, 0.9932], ["O", 0.2395, 0.8841, 0.3338], ["O", 0.048, 0.7401, 0.4973], ["O", 0.037, 0.4529, 0.8569], ["O", 0.8945, 0.945, 0.9689], ["O", 0.9063, 0.9941, 0.2555], ["O", 0.269, 0.7278, 0.4559], ["O", 0.6558, 0.7619, 0.1474], ["O", 0.5679, 0.9224, 0.5055], ["Al", 0.7036, 0.2213, 0.675], ["Al", 0.9362, 0.1203, 0.3236], ["O", 0.4949, 0.3547, 0.8992], ["O", 0.6634, 0.2808, 0.9942], ["O", 0.0195, 0.8412, 0.337], ["O", 0.1924, 0.7128, 0.0647], ["Al", 0.3373, 0.7724, 0.336], ["O", 0.4601, 0.8304, 0.0113], ["Al", 0.1569, 0.5104, 0.7989], ["Al", 0.9151, 0.8069, 0.0089], ["P", 0.7038, 0.6784, 0.0649], ["Al", 0.1241, 0.4319, 0.1636], ["O", 0.9012, 0.3246, 0.9374], ["O", 0.8367, 0.2127, 0.3455], ["O", 0.5219, 0.968, 0.1455], ["O", 0.4101, 0.0285, 0.9805], ["Al", 0.4111, 0.4108, 0.7922], ["O", 0.042, 0.1814, 0.2457], ["O", 0.781, 0.0362, 0.5247], ["P", 0.8013, 0.022, 0.0024], ["P", 0.6071, 0.2714, 0.4522], ["O", 0.6628, 0.2875, 0.7932]]}, "structure_after_r2scan": {"lattice_angstrom": [[12.125, 0.203, -0.002], [0.203, 12.354, 0.114], [-0.002, 0.114, 11.995]], "sites_fractional": [["Al", 0.8637, 0.4887, 0.157], ["O", 0.8377, 0.1492, 0.6804], ["O", 0.9288, 0.6649, 0.3562], ["O", 0.9264, 0.8242, 0.1607], ["O", 0.4856, 0.5263, 0.7574], ["O", 0.7293, 0.977, 0.0917], ["Al", 0.2201, 0.971, 0.2273], ["Al", 0.151, 0.8231, 0.4499], ["O", 0.1041, 0.5459, 0.6636], ["P", 0.1572, 0.2086, 0.2754], ["O", 0.9208, 0.5043, 0.0189], ["O", 0.8283, 0.4693, 0.3113], ["P", 0.4196, 0.9339, 0.0624], ["O", 0.5342, 0.679, 0.6246], ["O", 0.3125, 0.9293, 0.1251], ["O", 0.8128, 0.3506, 0.1503], ["O", 0.6101, 0.6536, 0.9871], ["P", 0.9797, 0.908, 0.2314], ["O", 0.0114, 0.0664, 0.4391], ["O", 0.2245, 0.816, 0.8989], ["P", 0.2875, 0.6308, 0.1224], ["Al", 0.6407, 0.9038, 0.1725], ["O", 0.6311, 0.0935, 0.6638], ["O", 0.4612, 0.3254, 0.6767], ["Al", 0.8089, 0.2718, 0.032], ["P", 0.9868, 0.4144, 0.959], ["O", 0.4548, 0.7147, 0.8135], ["O", 0.0856, 0.9483, 0.1808], ["O", 0.4577, 0.843, 0.3573], ["O", 0.5972, 0.1476, 0.4335], ["O", 0.3205, 0.2579, 0.5486], ["O", 0.1448, 0.9383, 0.5367], ["O", 0.5419, 0.9729, 0.8306], ["O", 0.1178, 0.3614, 0.5892], ["P", 0.4594, 0.0661, 0.8609], ["P", 0.5533, 0.6348, 0.499], ["O", 0.185, 0.5246, 0.4754], ["O", 0.1676, 0.6199, 0.8862], ["O", 0.2753, 0.4322, 0.8001], ["Al", 0.949, 0.5247, 0.3589], ["Al", 0.6724, 0.0058, 0.7809], ["O", 0.8395, 0.8168, 0.4698], ["P", 0.0986, 0.4815, 0.5568], ["O", 0.3843, 0.113, 0.7779], ["O", 0.3696, 0.4584, 0.546], ["O", 0.1229, 0.1288, 0.6018], ["P", 0.0675, 0.0353, 0.5474], ["Al", 0.1794, 0.2448, 0.5397], ["O", 0.1955, 0.3108, 0.2167], ["O", 0.7918, 0.9503, 0.7137], ["Al", 0.3062, 0.5934, 0.5201], ["Al", 0.7851, 0.3361, 0.2966], ["P", 0.5723, 0.8532, 0.4055], ["P", 0.4479, 0.6382, 0.7165], ["O", 0.3366, 0.6412, 0.6586], ["Al", 0.4733, 0.6993, 0.9588], ["O", 0.7556, 0.5896, 0.1285], ["O", 0.4915, 0.319, 0.4671], ["P", 0.846, 0.0327, 0.6352], ["P", 0.5892, 0.2691, 0.9009], ["Al", 0.6436, 0.044, 0.5238], ["O", 0.2415, 0.5208, 0.1511], ["P", 0.1551, 0.73, 0.9411], ["O", 0.1556, 0.2308, 0.3997], ["O", 0.2342, 0.1095, 0.2528], ["O", 0.0843, 0.3798, 0.0355], ["O", 0.3796, 0.6207, 0.0355], ["O", 0.0309, 0.7565, 0.9551], ["O", 0.6464, 0.326, 0.3415], ["O", 0.4374, 0.6377, 0.4439], ["O", 0.0131, 0.4889, 0.2283], ["O", 0.5384, 0.1537, 0.9166], ["O", 0.6145, 0.7363, 0.4434], ["O", 0.8439, 0.1342, 0.05], ["O", 0.649, 0.9018, 0.3193], ["O", 0.6814, 0.2893, 0.5493], ["P", 0.9402, 0.7617, 0.4317], ["O", 0.9709, 0.9978, 0.6299], ["O", 0.6212, 0.5362, 0.4955], ["P", 0.4061, 0.3426, 0.5641], ["O", 0.3297, 0.6852, 0.2268], ["O", 0.9878, 0.4892, 0.4948], ["O", 0.7356, 0.0571, 0.8977], ["O", 0.7937, 0.7421, 0.9926], ["O", 0.237, 0.8751, 0.335], ["O", 0.0398, 0.7467, 0.5092], ["O", 0.0317, 0.4487, 0.8468], ["O", 0.8959, 0.9498, 0.9736], ["O", 0.9008, 0.0013, 0.2596], ["O", 0.256, 0.7212, 0.4608], ["O", 0.6555, 0.7673, 0.1461], ["O", 0.573, 0.9251, 0.5079], ["Al", 0.7049, 0.2171, 0.6732], ["Al", 0.9377, 0.1243, 0.3239], ["O", 0.4939, 0.3505, 0.8999], ["O", 0.6665, 0.2815, 0.9981], ["O", 0.015, 0.8467, 0.3449], ["O", 0.1898, 0.7037, 0.0741], ["Al", 0.3398, 0.7631, 0.3485], ["O", 0.4528, 0.8297, 0.0076], ["Al", 0.1545, 0.508, 0.7994], ["Al", 0.9147, 0.8125, 0.0138], ["P", 0.7055, 0.6854, 0.0634], ["Al", 0.1314, 0.4306, 0.1615], ["O", 0.9083, 0.3204, 0.9408], ["O", 0.843, 0.2212, 0.3532], ["O", 0.5126, 0.9671, 0.1383], ["O", 0.398, 0.0249, 0.9702], ["Al", 0.4122, 0.4078, 0.7895], ["O", 0.0404, 0.1818, 0.2388], ["O", 0.7902, 0.0322, 0.5207], ["P", 0.8021, 0.0293, 0.0036], ["P", 0.6099, 0.2699, 0.4466], ["O", 0.6588, 0.2741, 0.7946]]}, "run_times": ["r²SCAN and HSE06 on the channel's crystal in our DFT code (4 atoms): 11 s on 16 vCPUs (Intel Xeon).", "melt, quench and vibrations of the glass with PET-MAD, 6 runs (114 atoms): 1,860 to 2,666 s each on 4 vCPUs (AMD EPYC, Intel Xeon).", "r²SCAN relaxation of the glass in our DFT code, 6 runs (114 atoms): 264 to 468 s each on 16 vCPUs (AMD EPYC, Intel Xeon).", "levels of the glass in our DFT code, once with HSE06 and twice with dielectric-dependent PBE0, 6 runs (114 atoms): 201 to 422 s each on 16 vCPUs (AMD EPYC).", "melt and quench of the insulator on the channel with PET-MAD, 10 runs (297 atoms): 1,258 to 1,915 s each on 16 vCPUs (AMD EPYC).", "r²SCAN relaxation of the stack in our DFT code, 10 runs (387 atoms): 338 to 1,121 s each on 16 vCPUs (AMD EPYC, Intel Xeon)."]}